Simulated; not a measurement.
{"formula": "TmIr2", "space_group": "Fd-3m", "property": "surface energy and work function", "of": {"face": "(1 0 0)", "terminations": ["Tm, with 2 Ir at 0.94 Å beneath it as cut", "2 Ir, with Tm at 0.93 Å beneath it as cut"]}, "method": {"name": "r²SCAN on a slab", "program": "our DFT code", "known_error": "In our r²SCAN tests, work functions were 0.2 eV too low on average and up to 0.7 (37 faces of 16 crystals), and five elements' mean surface energies within 21% of measurement; compounds' are untested."}, "notes": ["The surface stress is rough: in our test on one face of a metal, it went from 0.8 to 1.9 N/m with the mesh and the thickness.", "The cut breaks 35.8 Tm–Ir (3.10 Å), 14.3 Ir–Ir (2.64 Å) and 7.2 Tm–Tm (3.24 Å) bonds per nm², for the two new faces together.", "The slab's two sides differ, so its energy and stress are their means, and any pair of numbers is in the order of the terminations.", "The slab is bare and stoichiometric. A learned potential (PET-OMat) chose its cut and starting positions, from which r²SCAN relaxed it, with its middle held. A reconstruction may have been missed, and no other thickness was tried.", "The values leave out spin–orbit coupling.", "The remaining notes are on the crystal's structure and ground state.", "A real form can lie above another if it is made at high pressure or temperature. DFT can also misrank two forms, as r²SCAN puts rutile above anatase, and hcp Co above bcc.", "Tm is calculated as trivalent, with its 4f electrons held in the core, so their moment and levels are left out. Its PAW file is pslibrary's, regenerated with an added f projector that was set by agreement with VASP.", "The ground state's values with spin–orbit coupling are our DFT code's without it, plus the changes that VASP finds in r²SCAN, since our DFT code can't add it with our PAW files that hold 4f electrons in the core."], "caution": "The crystal's structure or ground state is in some doubt; see the notes after the results.", "values": {"mean_surface_energy_J_per_m2": 2.29, "work_function_eV": [3.39, 4.73], "mean_tensile_surface_stress_averaged_over_directions_N_per_m": 2.5, "outer_atoms_move_out_from_slab_middle_A": [{"Tm": -0.19}, {"Ir": -0.18}]}, "structure": {"origin_choice": 2, "cell": {"a": 7.478}, "sites": [["Tm", "8a", 0.125, 0.125, 0.125], ["Ir", "16d", 0.5, 0.5, 0.5]], "relaxed_in": "r²SCAN", "starting_structure": "a measured one from the Crystallography Open Database", "slab": {"atoms": 24, "thickness_A": 15.0, "surface_cell": {"a": 5.29, "b": 5.29, "gamma": 90.0}}}, "ground_state": {"method": "r²SCAN", "program": "our DFT code", "energy_above_hull_meV_per_atom": 14, "magnetic_order_without_4f_moments": "none"}, "notes_on_the_results": {"notes": ["Another cut of this face gives 2.17 J/m².", "Another cut of this face gives 2.26 J/m².", "The remaining notes are on the crystal's structure and ground state.", "The crystal lies 14 meV per atom above another structure of this formula, one from OQMD in space group P6_3/mmc.", "Spin–orbit coupling takes the ground state's density of states at the Fermi level from 0.54 to 0.65 per eV per atom."]}, "run_times": {"this_property": ["The learned potential PET-OMat, first guess at the structure, which DFT may not use (6 atoms): 8 s on 4 vCPUs (Intel Xeon).", "The learned potential PET-OMat, screening and relaxations of candidate slabs, 3 runs (at most 112 atoms): from 40 s (1 face) to 2.0 min (7 faces) on 16 vCPUs, summing to 3.4 min.", "Our DFT code, r²SCAN relaxation in a fixed cell, 6 runs (cell with vacuum): from 31 s (24 atoms, 49 k-points, 5 steps) to 1.7 min (30 atoms, 28 k-points, 6 steps) on 16 vCPUs (AMD EPYC), summing to 7.2 min.", "Our DFT code, r²SCAN single point, 7 runs: from 33 s (24 atoms, 121 k-points, cell with vacuum) to 1.8 min (30 atoms, 66 k-points, cell with vacuum) on 16 vCPUs (AMD EPYC), summing to 8.5 min.", "Our DFT code, r²SCAN single point, 2 runs (6 atoms): 55 s (1,936 k-points) and 91 s (1,914 k-points) on 4 vCPUs (AMD EPYC).", "Our DFT code, r²SCAN relaxation in a fixed cell, 2 runs (cell with vacuum, 6 steps): 2.0 min (60 atoms, 21 k-points) and 2.1 min (48 atoms, 28 k-points) on 16 vCPUs.", "Our DFT code, r²SCAN single point (60 atoms, 44 k-points, cell with vacuum): 7 s on one H100 GPU.", "Our DFT code, r²SCAN single point, 2 runs: 3.5 min (12 atoms, 1,276 k-points) and 5.8 min (48 atoms, 66 k-points, cell with vacuum) on 16 vCPUs (Intel Xeon).", "Our DFT code, r²SCAN single point, 3 runs: from 32 s (6 atoms, 2,178 k-points) to 5.2 min (12 atoms, 1,056 k-points) on 4 vCPUs, summing to 7.5 min.", "Together these used 9.4 vCPU-hours and 7 s of an H100.", "These runs were for 8 cuts of its faces together."]}}